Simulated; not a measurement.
{"formula": "AcNiSbH", "space_group": "P3m1", "property": "plasma frequency and Fermi velocity", "method": {"name": "r²SCAN", "program": "The DFT code and BoltzTraP2 26.3.1", "known_error": "In our tests on 28 metals, its plasma frequencies missed the measured ones by 13% in the median and were mostly too high, most of all in the magnets Fe and FeSn, at 1.7 and 2.6 times the measured."}, "notes": ["BoltzTraP2 interpolated the bands from 330 irreducible k-points. The sums over the Fermi surface are at 300 K, without spin–orbit coupling. The plasma frequency is Drude's, unscreened. All electrons are taken to have one mean free path λ, which isn't calculated. Correlations that make electrons heavier are left out."], "values": {"plasma_frequency_eV": 3.71, "rms_fermi_velocity_1e5_m_per_s": 4.81, "resistivity_times_mean_free_path_1e-16_ohm_m2": 18.1, "lowest_plasma_frequency_eV": 3.5, "highest_plasma_frequency_eV": 4.09, "resistivity_times_mean_free_path_along_best_axis_1e-16_ohm_m2": 15.0, "resistivity_times_mean_free_path_along_worst_axis_1e-16_ohm_m2": 20.1}, "structure": {"cell": {"a": 4.451, "c": 4.626}, "sites": [["Ac", "1a", 0, 0, 0], ["Ni", "1b", "1/3", "2/3", 0.4262], ["Sb", "1c", "2/3", "1/3", 0.5086], ["H", "1b", "1/3", "2/3", 0.0886]], "relaxed_in": "r²SCAN", "starting_structure": "a calculated one from the Alexandria database"}, "ground_state": {"method": "r²SCAN", "program": "dft", "energy_above_hull_meV_per_atom": 0, "magnetic_order": "none"}, "notes_on_the_results": {"notes": ["The plasma frequency is 3.50 eV in the ab plane and 4.09 along c, with a root mean square of 3.71. On their own k-mesh, these sums have 0.45 states per eV and atom at the Fermi level.", "The resistivity times λ is 20.1 × 10⁻¹⁶ Ω m² in the ab plane and 15.0 along c, with a harmonic mean of 18.1."]}, "run_times": {"this_property": ["r²SCAN single point with band energies, 3 runs (4 atoms, 675 k-points): from 13 s (bands at 120 k-points) to 20 s (bands at 330 k-points) on 4 vCPUs (AMD EPYC), summing to 50 s.", "BoltzTraP2, band interpolation and Boltzmann transport, 2 runs (4 atoms, 3 bands): 5 s (120 irreducible k-points) and 5 s (330 irreducible k-points) on 4 vCPUs (AMD EPYC).", "Together these used 4.0 vCPU-minutes."]}}